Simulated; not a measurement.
{"formula": "ScPt7", "space_group": "Fm-3m", "property": "relaxed structure and formation energy", "method": {"name": "r²SCAN", "program": "our DFT code", "known_error": "On alloys and other crystals with few anions or none in our tests, it missed measured formation enthalpies by 0.05 eV per atom and volumes by 1.5% on average. Its competing phases and elements may have used any of our builds. Put on one zero, their energies agreed within 0.13 meV per atom in nine of ten, but about one magnetic run in fifty ended in another state."}, "notes": ["A learned potential took the relaxation's first steps, and DFT finished it. No distortion of lower symmetry was looked for, except any that an order of spins or orbitals brings, so the crystal may be unstable against one.", "The values with spin–orbit coupling rest on a further run, with no atom moved. All the others leave it out. In our tests on six compounds, our DFT code and VASP differed by 0.01 eV per atom on average in the coupling's effect on the formation energy.", "The hull is built from a list of measured and predicted phases of these elements, in the same method. Most of those were relaxed by a learned potential and then loosely by DFT, which in a few left the potential's cell as it was.", "In our tests the cohesive energies of 22 transition metals missed by 0.4 eV per atom on average, and a compound carries its elements' errors in proportion.", "The states at the Fermi level are averaged over about 0.1 eV.", "A label such as Pt1 counts that element's sites, in the structure's order.", "The formation energy is relative to hcp Sc (ferromagnetic in r²SCAN, unlike the real metal; the moments lower that metal by about 40 meV per Sc atom) and fcc Pt.", "Our list of phases has no other structure of this formula, so none was compared."], "values": {"formation_energy_eV_per_atom": -0.551, "energy_above_hull_meV_per_atom": 26, "cohesive_energy_eV_per_atom": 6.03, "band_gap_eV": 0.0, "states_at_fermi_level_per_eV_per_atom": 1.06, "unenhanced_sommerfeld_coefficient_mJ_per_K2_per_mol_of_atoms": 2.5, "density_g_per_cm3": 18.83, "volume_Å3_per_atom": 15.55, "magnetic_order": "none", "formation_energy_with_spin_orbit_eV_per_atom": -0.532, "band_gap_with_spin_orbit_eV": 0.0, "states_at_fermi_level_with_spin_orbit_per_eV_per_atom": 0.97, "dimensions_of_bonding": 3, "is_polar": false, "nearest_neighbours_Å": {"Pt–Pt": 2.8, "Sc–Pt": 2.8}, "neighbours": {"Sc": "12 Pt at 2.80 Å [cuboctahedron]", "Pt1": "12 Pt at 2.80 Å [cuboctahedron]", "Pt2": "2 Sc at 2.80 Å and 10 Pt at 2.80 Å [cuboctahedron]"}, "lowest_mixture_of_other_formulas": [{"formula": "ScPt8", "space_group": "I4/mmm", "share_of_atoms": 0.9, "formation_energy_eV_per_atom": -0.518, "structure_is_from": "OQMD"}, {"formula": "ScPt3", "space_group": "Pm-3m", "share_of_atoms": 0.1, "formation_energy_eV_per_atom": -1.119, "structure_is_from": "the Materials Project"}], "energy_above_that_mixture_meV_per_atom": 26}, "structure": {"cell": {"a": 7.924}, "sites": [["Sc", "4a", 0, 0, 0], ["Pt", "4b", 0.5, 0.5, 0.5], ["Pt", "24d", 0, 0.25, 0.25]], "relaxed_in": "r²SCAN", "before_relaxation": {"source": "a calculated one from the Open Quantum Materials Database", "space_group": "Fm-3m", "cell": {"a": 7.95}, "sites": [["Sc", "4a", 0, 0, 0], ["Pt", "4b", 0.5, 0.5, 0.5], ["Pt", "24d", 0, 0.25, 0.25]]}}, "notes_on_the_results": {"notes": ["The relaxed crystal is itself among the listed phases, one from OQMD.", "No lower state came from starting with parallel or opposed spins."]}, "run_times": {"relaxation_and_ground_state": ["The learned potential PET-MAD, first guess at the structure, which DFT may not use (8 atoms): 12 s on 4 vCPUs (AMD EPYC).", "Our DFT code, r²SCAN single point, 15 runs: from 3 s (8 atoms, 7×7×7 k-mesh, light settings) to 50 s (16 atoms, 216 k-points, spin-polarised, light settings) on 4 vCPUs, summing to 2.5 min.", "Our DFT code, r²SCAN single point, 2 runs (8 atoms, 7×7×7 k-mesh, spin-polarised, light settings): 4 to 11 s each on 16 vCPUs.", "Our DFT code, r²SCAN single point (8 atoms, 7×7×7 k-mesh, spin-polarised, light settings): 3 s on one H100 GPU.", "Our DFT code, r²SCAN relaxation (8 atoms, 7×7×7 k-mesh, 5 steps): 11 s on 16 vCPUs (Intel Xeon).", "Our DFT code, r²SCAN single point with band energies (8 atoms, 7×7×7 k-mesh, bands at 72 k-points): 10 s on 4 vCPUs (AMD EPYC).", "Our DFT code, r²SCAN single point with density of states (8 atoms, 5×5×5 k-mesh, 10×10×10 k-mesh for the density of states): 6 s on 4 vCPUs (Intel Xeon 6975P-C).", "Our DFT code, r²SCAN+SOC single point with density of states (8 atoms, 5×5×5 k-mesh, 10×10×10 k-mesh for the density of states): 21 s on 4 vCPUs (AMD EPYC).", "Together these used 20 vCPU-minutes and 3 s of an H100."]}}